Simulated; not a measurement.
{"formula": "Hg2ZnO3", "space_group": "Cmc2_1", "property": "Seebeck coefficient against doping and temperature", "of": {"carriers": "holes"}, "method": {"name": "Boltzmann equation at a constant relaxation time, on r²SCAN's bands with spin–orbit coupling", "program": "The DFT code and BoltzTraP2 26.3.1", "known_error": "In our tests on six undoped semimetals at 300 K, it had the wrong sign in four, and missed the measured coefficients by 9 to 177 μV/K. In later tests with the DFT code on ScAs and WSi₂, whose bands overlap by over 1 eV, it had the right signs, and missed their small coefficients by up to 7 μV/K. In our tests on 18 doped crystals with gaps under 1 eV in r²SCAN, it missed 76 measured coefficients by 24 μV/K in the median, and nine in ten by under 100."}, "notes": ["BoltzTraP2 interpolated the bands from 172 k-points that symmetry leaves distinct, and misses further points near the edges by about 1 meV.", "The undoped values hang on the gap, and the coefficient above all on the assumption that electrons and holes have the same relaxation time.", "Each mass is that of one parabolic band with as many holes and the same conductivity or Seebeck coefficient. Those are of the holes alone, and count the undoped crystal's own among them.", "The values without an axis are for grains of all orientations side by side.", "While one sign of carrier conducts, the coefficient depends on how the relaxation time changes with energy, and not on its length. The second set of values has scattering in proportion to the density of states, which in doped crystals missed measurements by more, nearly always falling short, and sometimes had the wrong sign.", "Doping only moves the Fermi level in the static crystal's bands, which is crude at 10²¹ per cm³. Phonon drag and polarons are left out, and whether the crystal can be so doped or so heated isn't calculated."], "caution": "Some of these results are doubtful; see the notes after them.", "values": {"net_doping_per_cm3": [1e+18, 1e+19, 1e+20, 1e+21], "seebeck_coefficient_microvolt_per_K": {"300 K": [-44, 27, 154, 68], "600 K": [-60, -48, 72, 122], "900 K": [-56, -51, 4, 148]}, "seebeck_coefficient_with_scattering_by_density_of_states_microvolt_per_K": {"300 K": [-93, -64, 4, 41], "600 K": [-139, -140, -121, 43], "900 K": [-127, -129, -136, -21]}, "seebeck_coefficient_by_axis_microvolt_per_K": {"a": {"300 K": [-49, 22, 160, 64], "600 K": [-47, -36, 81, 120], "900 K": [-39, -34, 22, 147]}, "b": {"300 K": [-60, 21, 180, 70], "600 K": [-59, -47, 82, 128], "900 K": [-50, -45, 14, 155]}, "c": {"300 K": [-15, 44, 109, 75], "600 K": [-85, -75, 35, 118], "900 K": [-96, -93, -46, 132]}}, "conductivity_over_relaxation_time_1e18_per_ohm_m_s": {"300 K": [0.96, 0.94, 2.4, 15], "600 K": [3.6, 3.5, 3.5, 15], "900 K": [7.1, 7.0, 6.4, 15]}, "conductivity_over_relaxation_time_by_axis_1e18_per_ohm_m_s": {"a": {"300 K": [1.3, 1.2, 3.1, 20], "600 K": [4.6, 4.4, 4.5, 20], "900 K": [8.5, 8.4, 7.9, 20]}, "b": {"300 K": [0.92, 0.87, 2.4, 17], "600 K": [3.9, 3.8, 3.8, 18], "900 K": [7.9, 7.7, 7.2, 18]}, "c": {"300 K": [0.71, 0.73, 1.7, 7.3], "600 K": [2.4, 2.3, 2.1, 7.6], "900 K": [4.9, 4.8, 4.1, 7.6]}}, "undoped_seebeck_coefficient_microvolt_per_K": {"300 K": -52, "600 K": -61, "900 K": -57}, "undoped_seebeck_coefficient_with_scattering_by_density_of_states_microvolt_per_K": {"300 K": -96, "600 K": -139, "900 K": -127}, "undoped_seebeck_coefficient_by_axis_microvolt_per_K": {"a": {"300 K": -56, "600 K": -48, "900 K": -39}, "b": {"300 K": -69, "600 K": -60, "900 K": -51}, "c": {"300 K": -22, "600 K": -86, "900 K": -96}}, "undoped_conductivity_over_relaxation_time_1e18_per_ohm_m_s": {"300 K": 0.97, "600 K": 3.6, "900 K": 7.1}, "undoped_conductivity_over_relaxation_time_by_axis_1e18_per_ohm_m_s": {"a": {"300 K": 1.3, "600 K": 4.6, "900 K": 8.5}, "b": {"300 K": 0.93, "600 K": 4.0, "900 K": 7.9}, "c": {"300 K": 0.71, "600 K": 2.4, "900 K": 4.9}}, "undoped_carriers_of_each_sign_per_cm3": {"300 K": 1.1e+19, "600 K": 4.9e+19, "900 K": 1e+20}, "fermi_level_below_the_valence_band_top_eV": {"300 K": [-0.01, 0.0, 0.05, 0.18], "600 K": [-0.05, -0.04, 0.01, 0.17], "900 K": [-0.08, -0.08, -0.04, 0.14]}, "conductivity_mass_in_electron_masses": {"300 K": [0.92, 0.94, 1.2, 1.9], "600 K": [1.5, 1.5, 1.6, 1.9], "900 K": [1.8, 1.8, 1.8, 2.0]}, "seebeck_mass_in_electron_masses": {"300 K": [1.2, 1.3, 1.6, 2.3], "600 K": [1.9, 1.9, 2.0, 2.4], "900 K": [2.2, 2.2, 2.2, 2.4]}, "highest_power_factor_over_relaxation_time_1e10_W_per_m_K2_s": {"300 K": 7.0, "600 K": 23, "900 K": 33}, "doping_at_that_power_factor_per_cm3": {"300 K": 1e+21, "600 K": 1e+21, "900 K": 1e+21}, "seebeck_coefficient_at_that_power_factor_microvolt_per_K": {"300 K": 68, "600 K": 122, "900 K": 148}, "with_a_coefficient_of_at_least_100_microvolt_per_K": {"highest_power_factor_over_relaxation_time_1e10_W_per_m_K2_s": {"300 K": 7.0}, "doping_at_that_power_factor_per_cm3": {"300 K": 3e+20}, "seebeck_coefficient_at_that_power_factor_microvolt_per_K": {"300 K": 116}}, "gap_of_these_bands_eV": 0.02}, "structure": {"cell": {"a": 10.633, "b": 6.261, "c": 5.542}, "sites": [["Hg", "8b", 0.161, 0.1674, 0], ["Zn", "4a", 0, 0.3431, 0.484], ["O", "4a", 0, 0.3736, 0.1298], ["O", "8b", 0.1503, 0.1827, 0.5757]], "relaxed_in": "r²SCAN", "starting_structure": "a calculated one from the Alexandria database"}, "ground_state": {"method": "r²SCAN", "program": "dft", "energy_above_hull_meV_per_atom": 115, "magnetic_order": "none"}, "notes_on_the_results": {"notes": ["The undoped crystal's own electrons and holes change the coefficient by 10 μV/K or more up to 10²⁰ per cm³ at 300 K, up to 10²⁰ at 600 K and up to 10²¹ at 900 K, and the second set's often at heavier doping and lower temperature too. Those values, of which some even have their sign reversed, hang on the gap, and on giving electrons and holes the same relaxation time. r²SCAN usually makes a gap too narrow. HSE06 gives these bands a gap of 0.08 eV.", "The bands have a gap of 0.02 eV, against a gap or overlap of under 0.05 eV without spin–orbit coupling. A narrow gap or an overlap can change much with the method, and these results with it.", "Within 0.3 eV of their top, the valence bands have maxima at a point near k = (0, 0, 0.17) (2 valleys). Here k is in the reciprocal axes of the conventional cell. Valleys with a barrier of under 15 meV between them count as one.", "If the real crystal has a gap, even HSE06 may leave it too narrow or closed, since the structure was relaxed without one, which can move the bonds that set it.", "The highest power factor is sought among the dopings of 10¹⁷ to 10²¹ per cm³ that give the coefficient the carriers' own sign, and leave the Fermi level within 0.5 eV of the gap. At 300, 600 and 900 K it is still rising at one of those limits. At 300 K its coefficient is under 100 μV/K in size, so the carriers' own conduction of heat would leave a poor thermoelectric.", "The remaining notes are on the crystal's structure and ground state.", "The ground state's bands, in r²SCAN, touch or overlap only slightly, and that functional can close a real gap."]}, "run_times": {"this_property": ["r²SCAN+SOC single point with band energies, 4 runs (12 atoms, 288 k-points): from 32 s (bands at 19 k-points) to 44 s (bands at 70 k-points) on 16 vCPUs (AMD EPYC), summing to 2.6 min.", "BoltzTraP2, band interpolation and Boltzmann transport (12 atoms, 14 bands, 172 irreducible k-points): 14 s on 4 vCPUs (AMD EPYC).", "BoltzTraP2, band interpolation and search for valleys (12 atoms, 14 bands, 172 irreducible k-points): 13 s on 4 vCPUs (AMD EPYC).", "Together these used 43 vCPU-minutes."]}}